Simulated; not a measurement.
{"formula": "PuOs2", "space_group": "Fd-3m", "property": "Mössbauer parameters", "of": {"nucleus": "189Os"}, "method": {"name": "r²SCAN", "program": "our DFT code", "known_error": "These runs use our DFT code's usual PAW data, as the ground state did."}, "notes": ["The parameters are for atoms at rest. Velocities are for the γ ray of 36.2 keV. The coupling is eQVzz, for the ground level's tabulated quadrupole moment Q of +860 mb (Stone, IAEA, INDC(NDS)-0833, 2021).", "The hyperfine field rests on the calculated magnetic order, leaves out its orbital and dipolar parts, which can be as large, and isn't given as a value. It has hardly been tested at this nucleus, and may be several times off.", "The isomer shift is against a source of ¹⁸⁹Ir, from the density at the nucleus by a straight line that is fitted to the measured shifts of 5 sites. So few sites, none of them in an alloy, make the known error itself unsure, and three of them are complex ions, which we calculated in salts of our own choice. We haven't compared this nucleus's calculated couplings with measured ones.", "Spin–orbit coupling is left out, which can move the gradients at and beside Pu and Os. In our tests it moved some heavy elements' by next to nothing, and Bi's in Bi₂Se₃ by over half.", "The gradients are those of the magnetic state, whose order, uneven filling of the orbitals or slight distortion can give a site a gradient or an asymmetry that the structure's symmetry forbids.", "The remaining notes are on the crystal's structure and ground state.", "A real form can lie above another if it is made at high pressure or temperature. DFT can also misrank two forms, as r²SCAN puts rutile above anatase, and hcp Co above bcc.", "A partly filled 5f shell has several states in r²SCAN, and a calculation can end in one that is up to 0.1 eV per atom above the lowest, with another gap and another ranking of the magnetic orders. In our tests, r²SCAN's volumes for metals with moments on plutonium ran from 6% too small to 10% too large.", "The ground state's moments on plutonium are the spins alone, without the orbital moments that spin–orbit coupling brings. The real moments on plutonium, and their order, may be quite different, and in many such metals they vanish.", "DFT can miss strong correlation in the 5f bands of plutonium, so the real states at the Fermi level may be quite different.", "r²SCAN can give a metal moments that are too large, or that the real one lacks, and can choose the wrong order."], "caution": "The crystal's structure or ground state is in some doubt; see the notes after the results.", "structure": {"origin_choice": 2, "cell": {"a": 7.564}, "sites": [["Pu", "8a", 0.125, 0.125, 0.125], ["Os", "16d", 0.5, 0.5, 0.5]], "relaxed_in": "r²SCAN", "starting_structure": "a measured one from the Crystallography Open Database"}, "values": {"sites": {"Os": {"isomer_shift_mm_per_s": -1.58, "quadrupole_coupling_mm_per_s": -19.63, "Vzz_1e21_V_per_m2": -27.6, "asymmetry": 0, "Vzz_axis": "along ⟨111⟩", "contact_hyperfine_field_T": null}}}, "ground_state": {"method": "r²SCAN", "program": "our DFT code", "energy_above_hull_meV_per_atom": 44, "magnetic_order": "ferrimagnetic"}, "repeats": [{"of": "a Mössbauer calculation", "report": ["Where the record gives no value, any figure that this repeat has for it isn't a value either.", "Mössbauer parameters of ¹⁸⁹Os, by VASP in r²SCAN, for the crystal at rest. Every atom is held where it was in our DFT code's calculation of the quadrupole splitting.", "Os: quadrupole coupling eQVzz −24.96 mm/s, from Vzz = −35.0 along ⟨111⟩ and η = 0.", "The isomer shift isn't repeated, since VASP gives no density at a nucleus.", "Vzz is in 10²¹ V/m², and the coupling is for Q = +860 mb, which is the ground level's.", "Spin–orbit coupling is left out, which can move the gradients at and beside Pu and Os.", "The number of sites follows from the structure, which the repeat holds, so it isn't checked.", "In our repeats of about 150 crystals, VASP's gradients of over 10²¹ V/m² at Os to Hg differed in size from those of our DFT code by a median 19%, and were the larger four times in five."]}], "notes_on_the_results": {"notes": ["At Os the calculation gives a contact hyperfine field of −39.0 T, counted as positive along the crystal's net spin moment.", "By Löwdin's projections in our DFT code, Os's d orbitals hold 6.85 electrons, and dxy + dx²−y² − (dxz + dyz)/2 − dz² is +0.16, with z along the axis of Vzz. These counts move charge from anions to cations, so they compare only between sites with like neighbours, and to about 0.03 electron. A positive imbalance makes Vzz more positive, but uneven p orbitals, which aren't counted, often outweigh it.", "The remaining notes are on the crystal's structure and ground state.", "The crystal lies 44 meV per atom above another structure of this formula, in space group P6_3/mmc.", "Spin–orbit coupling takes the ground state's density of states at the Fermi level from 1.88 to 1.48 per eV per atom. So large a change may come from a sharp peak, and is then unreliable."]}, "run_times": {"this_property": ["Our DFT code, r²SCAN single point with electric field gradients (6 atoms, 15×15×15 k-mesh, spin-polarised): 68 s on 4 vCPUs (Intel Xeon).", "Our DFT code, r²SCAN single point with electric field gradients on a coarser k-mesh as a check (6 atoms, 12×12×12 k-mesh, spin-polarised): 2.0 min on 4 vCPUs (Intel Xeon).", "Our DFT code, r²SCAN single point (6 atoms, 9×9×9 k-mesh, spin-polarised): 26 s on 4 vCPUs (AMD EPYC).", "Together these used 14 vCPU-minutes."]}}